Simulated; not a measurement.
{"formula": "LaBiO4", "space_group": "P2_1/c", "property": "refractive index and optical absorption", "method": {"name": "r²SCAN by independent particles, moved to HSE06's gap, without excitons, local fields, phonons or spin–orbit coupling", "program": "dft", "known_error": "In our tests on 54 crystals with direct gaps over 1.2 eV, it missed the refractive index measured below the gap by 3% on average, while Abbe numbers were about a quarter too high, and absorption near the edge was often only half the measured."}, "notes": ["If p, d or f levels of Bi form a band edge, spin–orbit coupling mixes them, which can brighten a weak or forbidden transition, though not one that parity forbids, and can shrink the spread between polarisations. r²SCAN misplaces the f levels of La, so the transitions from or to them are unreliable.", "The onsets share the error of HSE06's gap. In our tests on 150 semiconductors to which it gave 1 to 4 eV, HSE06 missed the measured gap by 0.3 eV on average, and was up to about 1 eV too narrow in ionic ones.", "The remaining notes are on the crystal's structure and ground state.", "The gap in r²SCAN is typically 20 to 30% too narrow, by our tests."], "values": {"refractive_index_at_long_wavelengths": 2.23, "electronic_permittivity": 4.98, "refractive_index_at_589_nm": 2.4, "refractive_index_at_589_nm_by_polarisation": {"along b": 2.37, "at 35° from a": 2.37, "at 44° from c": 2.46}, "birefringence_at_long_wavelengths": 0.057, "birefringence_at_589_nm": 0.092, "abbe_number": null, "onset_of_direct_absorption_at_1_per_μm_eV": 2.52, "onset_above_band_gap_eV": 0.32, "onset_of_direct_absorption_at_10_per_μm_eV": 2.92, "direct_absorption_at_589_nm_per_μm": 0, "efficiency_of_an_ideal_solar_cell_0.5_μm_thick_by_direct_absorption_percent": 12.8}, "structure": {"cell": {"a": 7.945, "b": 5.706, "c": 8.001, "beta": 99.07}, "sites": [["La", "4e", 0.1429, 0.2323, 0.3959], ["Bi", "4e", 0.3375, 0.7304, 0.191], ["O", "4e", 0.1169, 0.5146, 0.1681], ["O", "4e", 0.1631, 0.5036, 0.626], ["O", "4e", 0.3283, 0.6259, 0.9365], ["O", "4e", 0.4305, 0.0958, 0.8063]], "relaxed_in": "r²SCAN", "starting_structure": "a calculated one from the Alexandria database"}, "ground_state": {"method": "r²SCAN", "program": "dft", "energy_above_hull_meV_per_atom": 0, "magnetic_order": "none"}, "notes_on_the_results": {"notes": ["Every transition is moved up by 0.85 eV, which makes the least direct gap 2.21 eV, as in HSE06. That is also its band gap, to within 0.02 eV.", "The transition across r²SCAN's least direct gap, at Γ, is weak: its Kane energy 2|p|²/m is 0.13 eV, as a mean over polarisations. No transition at that point up to 3.0 eV higher has a mean Kane energy of 1 eV.", "Direct absorption that is under 1 per μm, but can still matter in a thick piece, begins at the least direct gap of 2.21 eV.", "Some polarisation reaches 1 per μm at 2.27 eV, and at 2.62 eV all of them do, a spread of 0.35 eV. The first polarisation lies along b and the last along a, 90° apart.", "Up to 9 eV, the mean ε₂, smoothed, has peaks of 3.9 at 4.0 eV and 4.5 at 7.4 eV.", "The mean index rises by 0.2555 from 656 to 486 nm, for an Abbe number of 5.5, which doesn't count, since the crystal absorbs at or near those wavelengths.", "Sunlight (AM1.5G) offers 10.6 mA/cm² above the band gap of 2.20 eV, of which a film 500 nm thick on a mirror, with no reflection at its front, absorbs 7.3. With only the radiative loss of a perfect absorber with that gap, a film's efficiency would be 12.8%."]}, "run_times": {"this_property": ["HSE06 single point with band energies (24 atoms, 48 k-points, bands at 5 k-points): 59 s on 16 vCPUs (AMD EPYC).", "r²SCAN single point with independent-particle optics, 2 runs (24 atoms, 54 k-points): 31 s (1 k-point for the optics, 80 empty bands) and 17 min (124 empty bands) on 4 vCPUs (AMD EPYC).", "Together these used 87 vCPU-minutes."]}}